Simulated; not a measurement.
{"formula": "LiCeTeSe", "space_group": "R3m", "property": "refractive index and optical absorption", "method": {"name": "r²SCAN+rVV10 by independent particles, moved to HSE06's gap, without excitons, local fields, phonons or spin–orbit coupling", "program": "dft", "known_error": "We have no test on magnets, and in our tests on 54 other crystals with direct gaps over 1.2 eV, it missed the refractive index measured below the gap by 3% on average."}, "notes": ["Spin–orbit coupling, which is left out, splits a partly filled f shell, and may change the gap and this spectrum markedly.", "The onsets share the error of HSE06's gap. We have no test on such magnets, and in our tests on 44 magnetic insulators of 3d metals HSE06 missed the measured gap by 0.7 eV on average.", "The remaining notes are on the crystal's structure and ground state.", "r²SCAN leaves the 4f electron of trivalent Ce at the Fermi level, which can make an insulator a metal. A partly filled 4f shell has several states in r²SCAN, and a calculation can end in one that is up to 0.1 eV per atom above the lowest.", "r²SCAN+rVV10 can choose the wrong magnetic order, or give one to a crystal that really has none."], "caution": "Some of these results are doubtful; see the notes after them.", "values": {"refractive_index_at_long_wavelengths": 2.45, "electronic_permittivity": 6.0, "refractive_index_at_589_nm": 2.61, "refractive_index_at_589_nm_by_polarisation": {"across c": 2.65, "along c": 2.54}, "birefringence_at_long_wavelengths": 0.085, "birefringence_at_589_nm": 0.11, "abbe_number": null, "onset_of_direct_absorption_at_1_per_μm_eV": 2.37, "onset_above_band_gap_eV": 0.25, "onset_of_direct_absorption_at_10_per_μm_eV": 3.77, "direct_absorption_at_589_nm_per_μm": 0, "efficiency_of_an_ideal_solar_cell_0.5_μm_thick_by_direct_absorption_percent": 10.0}, "structure": {"cell": {"a": 4.372, "c": 20.164}, "sites": [["Li", "3a", 0, 0, 0], ["Ce", "3a", 0, 0, 0.4924], ["Te", "3a", 0, 0, 0.2557], ["Se", "3a", 0, 0, 0.7489]], "relaxed_in": "r²SCAN+rVV10", "starting_structure": "a calculated one from the Alexandria database"}, "ground_state": {"method": "r²SCAN+rVV10", "program": "dft", "energy_above_hull_meV_per_atom": 26, "magnetic_order": "antiferromagnetic", "kind_of_order_is_decided_in_this_method": false}, "notes_on_the_results": {"notes": ["Every transition is moved up by 1.43 eV, which makes the least direct gap 2.29 eV, as in HSE06. The band gap in HSE06 is 2.13 eV, and without phonons nothing is absorbed between the two.", "The transition across r²SCAN+rVV10's least direct gap is weak: its Kane energy 2|p|²/m is 0.02 eV, as a mean over polarisations. The first transition at that point whose mean Kane energy is 1 eV or more lies 1.80 eV higher.", "Some polarisation reaches 1 per μm at 2.35 eV, and at 2.46 eV all of them do, a spread of 0.11 eV. By axis, it is first reached at 2.37 eV across c and 2.42 eV along c.", "Up to 9 eV, the mean ε₂, smoothed by 0.1 eV, has peaks of 0.31 at 2.5 eV, 11 at 4.5 eV and 10 at 6.9 eV.", "The mean index rises by 0.0921 from 656 to 486 nm, for an Abbe number of 17.5, which doesn't count, since the crystal absorbs at or near those wavelengths.", "Sunlight (AM1.5G) offers 11.9 mA/cm² above the band gap of 2.13 eV, of which a film 500 nm thick on a mirror, with no reflection at its front, absorbs 6.0 by direct transitions. With only the radiative loss of a perfect absorber with that gap, a film's efficiency would be 10.0%. That is as uncertain as the absorption near the edge.", "The shift exceeds the gap that it corrects, so the strength of the absorption near the edge is uncertain. Where that absorption is strong, the index is uncertain too, even at long wavelengths. In a magnet one shift for all transitions is crude, and those within an ion's own shell, which colour many such crystals, are missing. If p, d or f levels of Te form a band edge, spin–orbit coupling mixes them, which can brighten a weak or forbidden transition, though not one that parity forbids, and can shrink the spread between polarisations. r²SCAN+rVV10 misplaces the f levels of Ce, so the transitions from or to them are unreliable.", "The order of its spins splits polarisations that the given structure makes alike, so the spread of the onsets is unsure, and the birefringence may owe something to that order.", "The remaining notes are on the crystal's structure and ground state.", "The magnetic order is undecided, since the lowest states are too close to rank with confidence.", "The gap depends on the order: in r²SCAN+rVV10 and on the same k-points, another state, with a net moment of 1.0 μB per formula unit, has a gap that is 0.10 eV narrower.", "Beside the open 4f shell of trivalent Ce, the gap in r²SCAN+rVV10 usually opens at the 4f levels, and one of this size was typically a third of HSE06's in our tests."]}, "run_times": {"this_property": ["HSE06 single point with band energies (8 atoms, 36 k-points, bands at 3 k-points, spin-polarised): 3.8 min on 16 vCPUs (Intel Xeon).", "r²SCAN+rVV10 single point with independent-particle optics, 2 runs (8 atoms, 196 k-points, spin-polarised): 59 s (1 k-point for the optics, 37 empty bands) and 11 min (65 empty bands, k·p interpolation between the k-points) on 16 vCPUs (Intel Xeon).", "Together these used 4.3 vCPU-hours."]}}